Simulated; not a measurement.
{"formula": "YbOs2Si2", "space_group": "I4/mmm", "property": "surface energy and work function", "of": {"face": "(0 0 1)", "termination": "half a plane of Yb, with Si at 1.25 Å beneath it as cut"}, "method": {"name": "r²SCAN on a slab", "program": "dft", "known_error": "In our r²SCAN tests on four faces of Fe and Ni, work functions were 0.25 to 1.0 eV too low, and Fe's mean surface energy matched measurement; other magnets' are untested."}, "notes": ["The slab was started in the crystal's magnetic order, and no other was tried at the face.", "Its f electrons can settle in other orbitals than the crystal's, which isn't checked directly. In our tests that moved a metal's surface energy by about 0.1 J/m², and made an oxide's far too high.", "The surface stress is rough: in our test on one face of a metal, it went from 0.8 to 1.9 N/m with the mesh and the thickness.", "The moments are sizes, for each element's outermost atoms, however deep those lie. Each is within a sphere whose radius is about 0.4 of its atom's shortest bond, so a change in that bond at the face changes the value by that alone.", "The cut leaves half of one plane on each side, and a face that ends in a whole plane can have very different values.", "The cut breaks 23.2 Yb–Os (3.18 Å), 23.2 Yb–Si (3.19 Å) and 5.8 Si–Si (2.49 Å) bonds per nm², for the two new faces together.", "The slab is bare and stoichiometric. A learned potential (PET-OMat) chose its cut and starting positions, from which r²SCAN relaxed it. A reconstruction may have been missed, and no other thickness was tried.", "The values leave out spin–orbit coupling.", "The remaining notes are on the crystal's structure and ground state.", "r²SCAN binds trivalent Yb too weakly, by about 0.6 eV for each Yb atom beyond its usual error, and divalent YbCl₂ by 0.4, in our tests against measurement. It also puts Yb's filled 4f levels too high, which narrows the gap of a compound of divalent Yb or closes it."], "caution": "The crystal's structure or ground state is in some doubt; see the notes after the results.", "structure": {"cell": {"a": 4.154, "c": 9.635}, "sites": [["Yb", "2a", 0, 0, 0], ["Os", "4d", 0, 0.5, 0.25], ["Si", "4e", 0, 0, 0.3706]], "relaxed_in": "r²SCAN", "starting_structure": "a calculated one from the Materials Project", "slab": {"atoms": 60, "thickness_A": 14.5, "surface_cell": {"a": 8.31, "b": 8.31, "gamma": 90.0}}}, "values": {"surface_energy_J_per_m2": 1.54, "work_function_eV": 2.53, "tensile_surface_stress_averaged_over_directions_N_per_m": 0.2, "outer_atoms_move_out_from_slab_middle_A": {"Yb": -0.33}, "moment_within_spheres_of_topmost_atoms_μB": {"Yb": 0.18}, "their_moment_within_spheres_in_the_crystal_μB": {"Yb": 0.32}}, "ground_state": {"method": "r²SCAN", "program": "dft", "energy_above_hull_meV_per_atom": 0, "magnetic_order": "antiferromagnetic", "kind_of_order_is_decided_in_this_method": false}, "notes_on_the_results": {"notes": ["Another cut of this face gives 1.64 J/m², as the mean of its two sides.", "The remaining notes are on the crystal's structure and ground state.", "The magnetic order is undecided, since the lowest states are too close to rank with confidence. DFT often gives a metal weak moments that the real one lacks, so this one's may not be real.", "Spin–orbit coupling takes the ground state's density of states at the Fermi level from 1.11 to 1.52 per eV per atom. So large a change may come from a sharp peak, and is then unreliable.", "Spin–orbit coupling takes the ground state's largest spin moment from 0.32 to 0.21 μB."]}, "run_times": {"this_property": ["The learned potential PET-OMat, first guess at the structure, which DFT may not use (10 atoms): 11 s on 4 vCPUs (AMD EPYC).", "The learned potential PET-OMat, screening and relaxations of candidate slabs, 3 runs (at most 96 atoms): from 28 s (1 face) to 2.6 min (12 faces) on 16 vCPUs, summing to 3.5 min.", "r²SCAN relaxation in a fixed cell, 5 runs (spin-polarised, cell with vacuum): from 1.7 min to 3.5 min (both of those: 30 atoms, 45 k-points, 5 steps) on 16 vCPUs (AMD EPYC), summing to 13 min.", "r²SCAN single point, 10 runs (spin-polarised): from 55 s (10 atoms, 1,274 k-points) to 4.1 min (40 atoms, 84 k-points, cell with vacuum) on 16 vCPUs (AMD EPYC), summing to 23 min.", "Together these used 10 vCPU-hours.", "These runs were for 5 cuts of its faces together."]}}